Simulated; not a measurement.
{"property": "capture of carriers at a defect's level", "host": "α-quartz SiO₂", "formula": "SiO2", "space_group": "P3_221", "defect": "C on a site of O next to Ge on a site of Si", "symbol": "C_O–Ge_Si", "level": "(+3/+2)", "series": ["Capture at the levels of C_O–Ge_Si in α-quartz SiO₂", "Capture at the (+3/+2) level of C_O in α-quartz SiO₂, alone and with a neighbouring defect", "Capture at the (+3/+2) level of Ge_Si in α-quartz SiO₂, alone and with a neighbouring defect"], "method": "Every value is calculated by DFT, and not measured, in our plane-wave PAW DFT code. Each is under its method's name: the screened hybrid HSE06; DD-r²SCAN, which is r²SCAN with a share of 1/ε∞ = 0.417 of unscreened exact exchange; the middle-range hybrid HISS; or plain r²SCAN, whose gap is too narrow. The cell has 144 sites, on r²SCAN's lattice, with one mean-value k-point and smooth cutoffs centred on 510 eV (HSE06 and HISS) and 540 eV (DD-r²SCAN and r²SCAN). Each charge's start came from a search of many sites, shapes and spins in r²SCAN and HSE06, on an earlier build. HSE06 relaxed those starts. To find two states that a downhill path joins, one charge's structure is then given the other charge and relaxed. Each method relaxed both states at those spins, and followed each along the line through the minima, with closed shells kept unpolarised. Lower electronic states were searched for at both minima's structures, and not at the other points. The points take a looser SCF tolerance than the default, which moved a test's energy by under 0.2 meV. Where the carrier leaves its orbital on the defect, the difference of the two curves is extended as a straight line. Levels have Kumagai and Oba's correction (Phys. Rev. B 89, 195205), and count from that method's own band edges. The ions beyond the cell are added, as a second vibration that a point charge displaces, to the relaxation energies, Huang–Rhys factors, light, barriers and cross-sections. Cross-sections follow Alkauskas, Yan and Van de Walle (Phys. Rev. B 90, 075202), on each method's anharmonic curves. All take HSE06's electron–phonon coupling with the bands within 26 meV of the edge, uncorrected for the cell's charge, and a point charge's Sommerfeld factor at HSE06's harmonic mean mass. That analysis is by our own code. There is no spin–orbit coupling, dispersion term, vibrational entropy or narrowing of the gap by vibrations.", "lab_check": {"result": "This kind missed most of the marks that were set before it was compared with measurements. Only its levels passed. The figures are HSE06's, mostly for Si, Ge and GaN, and no gate oxide or silicon nitride was checked.", "levels": "Passed in HSE06 and DD-r²SCAN, and missed in the other two. 55 of 57 were found, and missed by 0.13 eV on average (10% of the gap), and by up to 0.67. DD-r²SCAN's missed by 0.13, HISS's by 0.18 and r²SCAN's by 0.28. Differences within a host missed by 0.14 eV, which is 90% of their mean size, though those over 0.2 eV had the right sign in 93% of pairs. The only three in oxides (Ga₂O₃ and ZnO) were all about 0.4 eV too shallow (34 to 71% of their depth). HSE06's gaps of GaN and AlN are 8% too narrow, and the other hybrids' 5 to 16% too wide. Oxides' gaps may be further off.", "relaxation_energies": "Missed. 20 were too large by 0.17 eV on average (53% of the measured mean), as an offset and not a factor, and the other hybrids' were larger still. In GaN about 0.07 eV of that comes from how the measured ones are defined. Changes within a host were good to 28%, and those over 0.1 eV had the right sign in 96% of pairs. Ten phonon energies were 37% too low, largely as they leave out the ions beyond the cell.", "light": "Missed. All 16 energies were too low, by 0.45 eV on average (17%; DD-r²SCAN's missed by 12% and HISS's by 11%) and by up to 1.3 in ZnO, though changes over 0.2 eV within a host all had the right sign. Ten widths in GaN were within 11% on average, but their order was unreliable.", "cross_sections": "Missed badly. 30 of 44 got a value. The 16 that release under three times their relaxation energy were off by a median factor of 10, and by up to 10⁵. The other 14 were off by a median factor of about 6,000, and by up to 10¹⁰ or more, nearly all too low, as were all 7 at attractive centres.", "barriers": "Missed. The cross-sections' own had a value for only 11, which missed by 0.02 eV on average, or as much as their size. Of the 16 classical barriers on the curves, 8 were under 0.1 eV, and the rest were 0.12 to 2.3 eV. So a high barrier or a small cross-section here doesn't show that the real capture is slow."}, "known_error": "A random sample, of 69 levels of 25 defects, was repeated in HSE06 in a cell about twice as large, at one k-point. In gaps over 2 eV the levels moved by 0.3% of the gap on average, the relaxation energies by 1.5% of their mean and the barriers by 5% of theirs. In narrower gaps those were 1.3%, 7% and 27%, the last mostly in a few cases. Cross-sections typically moved under twofold, but at worst by over 10⁵ (in Ge). By the later, fuller set of those repeats, about one in nine distances between the minima, and one in seven Huang–Rhys factors, moved by 10% or more. Searching 26 crossings in all coordinates changed their barriers by about 20% of their mean, and lowered 5 by over 0.1 eV. In a small cell, VASP's HSE06 repeated 172 sums of the two relaxation energies to 0.3% of their mean in the wider gaps, and to 0.5% in the narrower. In one more it ended in another electronic state, and was 55% higher. A barrier that rests on an extended curve is rough. Searching 61 defects again, with three times the random moves, found a lower state at 7 of their 183 stable charges (4%).", "definitions": "Q is the mass-weighted distance along the straight line from the higher charge's minimum (x = 0) to the lower's (x = 1). A charge's relaxation energy is its energy at the other's structure above its own minimum. Its phonon energy is from the cell's curvature along Q about that minimum, and its Huang–Rhys factor counts the phonons in its relaxation. A barrier on the curves is the least classical energy at which the two states meet, with the carrier at its band's edge. Tunnelling or a crossing off the line can make a real activation energy far lower, and a repulsive centre's field adds to it. Marcus's is (released − λ)²/4λ, for the mean relaxation energy λ, where the two are within twofold. A capture is inverted if it releases more than the final charge's relaxation energy. Light's energies are vertical ones, between the level and that band's edge. They're given where they lie in the gap and both charges keep the carrier on the defect, and don't show that it glows. A width is at half height, for a Gaussian. It takes one vibration along the line for all those in the cell, and so is narrower than they would give wherever soft and stiff ones both take part. A cross-section is for direct capture by many phonons alone, into one final structure, and is the coefficient over √(3kT/m), with the density-of-states mass. It leaves out capture through excited or hydrogen-like states, other vibrations, Auger capture and light, so a real one can be far larger. The carrier is taken to be in its band, though many oxides trap holes by themselves. A host's atom between the sites, with an empty site beside it, has sometimes just swung aside by about 1 Å, with its bonds whole. A small v is a vacancy.", "notes_with_values_in_HSE06_unless_they_name_another_method": ["Some of these results are doubtful; see the notes after them."], "band_gap_eV": {"HSE06": 7.82, "DD-r²SCAN": 10.58, "HISS": 8.97, "r²SCAN": 6.61}, "level_above_valence_band_eV": {"HSE06": 0.22, "DD-r²SCAN": 2.02, "HISS": 0.9, "r²SCAN": -0.58}, "distance_between_the_minima_u½Å": {"HSE06": 12.78, "DD-r²SCAN": 13.52, "HISS": 13.34, "r²SCAN": 12.41}, "longest_move_of_an_atom_Å": {"HSE06": 1.32, "DD-r²SCAN": 1.38, "HISS": 1.36, "r²SCAN": 1.29}, "part_of_each_relaxation_energy_from_ions_beyond_the_cell_eV": 0.33, "states": [{"charge": 3, "net_spin_μB": 1, "structure_in_HSE06": "One C lies 0.87 Å from a 4-fold site of Si, with 2 O at 1.23 to 1.24 Å. One Ge lies between the sites, with 3 O at 1.72 to 2.02 Å and 1 Si at 2.52 Å. A 2-fold site of O is empty, 2.09 Å from the C and 1.62 Å from the Ge. Those two atoms are 3.08 Å apart.", "relaxation_is_a_rough_one_from_an_extended_curve_in": "HSE06, HISS and r²SCAN", "relaxation_energy_eV": {"HSE06": 2.3, "DD-r²SCAN": 2.85, "HISS": 2.68, "r²SCAN": 2.27}, "phonon_energy_meV": {"HSE06": 33, "DD-r²SCAN": 36, "HISS": 35, "r²SCAN": 32}, "Huang_Rhys_factor": {"HSE06": 62.0, "DD-r²SCAN": 73.0, "HISS": 70.0, "r²SCAN": 64.0}}, {"charge": 2, "net_spin_μB": 0, "structure_in_HSE06": "One C lies 0.97 Å from a 4-fold site of Si, with 2 O at 1.25 to 1.27 Å and 1 Ge at 2.01 Å. One Ge lies 0.77 Å from a 2-fold site of O, with 2 O at 1.72 to 2.19 Å, 1 C at 2.01 Å and 1 Si at 2.46 Å. Those two atoms are 2.01 Å apart.", "relaxation_energy_eV": {"HSE06": 3.04, "DD-r²SCAN": 3.14, "HISS": 3.17, "r²SCAN": 2.95}, "phonon_energy_meV": {"HSE06": 28, "DD-r²SCAN": 29, "HISS": 28, "r²SCAN": 27}, "Huang_Rhys_factor": {"HSE06": 100.0, "DD-r²SCAN": 100.0, "HISS": 100.0, "r²SCAN": 100.0}}], "electron_capture": {"reaction": "C_O–Ge_Si(+3) + e⁻ → C_O–Ge_Si(+2)", "centre": "attractive", "energy_released_eV": {"HSE06": 7.6, "DD-r²SCAN": 8.56, "HISS": 8.07, "r²SCAN": 7.19}, "barrier_on_the_curves_eV": {"HSE06": "over 2.5", "DD-r²SCAN": "over 2.5", "HISS": "over 2.5", "r²SCAN": "over 2.5"}, "Marcus's_barrier_eV": {"HSE06": 2.28, "DD-r²SCAN": "over 2.5", "HISS": 2.26, "r²SCAN": 2.01}, "emitted_light_eV": {"HSE06": 4.56, "DD-r²SCAN": 5.42, "HISS": 4.9, "r²SCAN": 4.24}, "its_width_at_0_K_eV": {"HSE06": 0.52, "DD-r²SCAN": 0.51, "HISS": 0.51, "r²SCAN": 0.52}, "doubts_on_the_cross_section": "An attractive centre often captures much faster through its hydrogen-like states.", "direct_multiphonon_cross_section_at_300_K_cm²": {"HSE06": "under 1e-24", "DD-r²SCAN": "under 1e-24", "HISS": "under 1e-24", "r²SCAN": "under 1e-24"}, "in_HSE06": {"coupling_eV_per_u½Å": 0.015, "coupling_taken_at": "C_O–Ge_Si(+3)", "Sommerfeld_factor_at_300_K": 76.0}}, "hole_capture": {"reaction": "C_O–Ge_Si(+2) + h⁺ → C_O–Ge_Si(+3)", "centre": "repulsive", "energy_released_eV": {"HSE06": 0.22, "DD-r²SCAN": 2.02, "HISS": 0.9, "r²SCAN": -0.58}, "Marcus's_barrier_eV": {"HSE06": 0.56, "DD-r²SCAN": 0.08, "HISS": 0.35, "r²SCAN": 0.97}, "absorbed_light_that_frees_the_carrier_eV": {"HSE06": 3.26, "DD-r²SCAN": 5.16, "HISS": 4.08, "r²SCAN": 2.37}, "no_cross_section": "No usable electron–phonon coupling was obtained."}, "agreement_between_methods": {"the_level_lies": {"in the gap's lower half": "HSE06, DD-r²SCAN and HISS", "outside the gap": "r²SCAN"}, "the_lower_barrier_on_the_curves_is": {"the hole's": "HSE06, DD-r²SCAN, HISS and r²SCAN"}, "the_electron's_capture_is": {"inverted": "HSE06, DD-r²SCAN, HISS and r²SCAN"}, "the_hole's_capture_is": {"not inverted": "HSE06, DD-r²SCAN, HISS and r²SCAN"}, "range_of_λ_among_the_hybrids_as_percent_of_its_mean": 12}, "atoms_in_HSE06": {"orbital_that_takes_the_carrier": "By Löwdin's projections at x = 0.5 and one k-point, which can make like atoms differ, it has 38% on C1 (mostly p), 17% on Ge1 (mostly p), 15% on O1 (mostly p), 13% on O2 (mostly p) and 6% on O3 (mostly p), and 0% on the half of the atoms that is furthest from the defect.", "bonds_and_near_distances_that_change_most_Å_from_+3_to_+2": ["O5–Ge1 2.015 → 3.571", "O6–Ge1 3.549 → 2.189", "O4–Ge1 1.978 → 3.295", "C1–Ge1 3.085 → 2.007", "Si3–O6 1.642 → 1.771", "O4–Si2 1.737 → 1.610"], "columns": "atom | place at x = 0, in Å from the defect's middle | move to x = 1, in Å | moments at x = 0 and 1, in μB | Bader charges likewise", "nearest_atoms": ["C1 | -1.62 0.17 -0.38 | -0.08 0.09 -0.03 | 0.56 0.00 | 1.82 1.38", "Ge1 | 1.46 0.11 -0.25 | -1.24 0.22 0.40 | 0.03 0.00 | 1.42 1.25", "O1 | -2.08 -0.50 -1.30 | -0.10 -0.01 0.04 | 0.16 0.00 | -1.35 -1.38", "O2 | -2.06 1.25 0.04 | -0.38 -0.05 0.01 | 0.15 0.00 | -1.35 -1.38", "O3 | 0.59 0.93 -1.49 | 0.07 0.07 0.12 | 0.02 0.00 | -1.43 -1.44", "Si1 | 0.89 -1.78 1.31 | -0.01 0.06 0.03 | 0.01 0.00 | 3.18 3.16", "O4 | 3.02 1.27 0.15 | 0.30 0.20 -0.12 | 0.00 0.00 | -1.59 -1.68", "O5 | 3.05 -0.70 -1.19 | 0.28 -0.14 0.02 | 0.00 0.00 | -1.60 -1.68", "O6 | -0.30 2.48 1.72 | -0.04 -0.47 -0.28 | 0.00 0.00 | -1.67 -1.60", "Si2 | 3.12 2.56 1.30 | 0.09 -0.01 -0.09 | 0.00 0.00 | 3.34 3.35", "Si3 | 0.64 2.29 3.05 | 0.03 -0.13 -0.17 | 0.00 0.00 | 3.35 3.33"]}, "curves_in_HSE06": {"columns": "x | Q in u½Å | the cell's energy in eV above its own minimum, of C_O–Ge_Si(+3) | of C_O–Ge_Si(+2). Brackets mark a point that the curve leaves out, as one charge's electrons are changing their state there or before it, and a dash one that wasn't obtained.", "points": ["-0.28 | -3.60 | 2.660 | 6.291", "-0.22 | -2.84 | 1.447 | 4.921", "-0.16 | -2.01 | 0.636 | 3.918", "-0.10 | -1.29 | 0.231 | 3.324", "0.00 | 0.00 | 0.000 | 2.706", "0.20 | 2.56 | 0.501 | 2.257", "0.30 | 3.84 | 0.913 | 2.125", "0.40 | 5.11 | 1.294 | 1.940", "0.50 | 6.39 | 1.584 | 1.663", "0.60 | 7.67 | 1.757 | 1.293", "0.70 | 8.95 | 1.819 | 0.866", "0.80 | 10.23 | 1.789 | 0.450", "0.90 | 11.51 | (1.690) | 0.129", "1.00 | 12.78 | (1.642) | 0.000", "1.11 | 14.16 | (1.845) | 0.192", "1.19 | 15.18 | (2.269) | 0.628", "1.27 | 16.24 | (3.044) | 1.429", "1.35 | 17.29 | (4.203) | 2.631"]}, "host_crystal": {"primitive_cell_Å": ["4.9192 0.0000 0.0000", "-2.4596 4.2602 0.0000", "0.0000 0.0000 5.4160"], "supercell_matrix": [[-2, 1, 0], [-2, -3, 0], [2, 1, 2]], "nearest_image_Å": 13, "means_over_directions_in_r²SCAN": {"optical_permittivity": 2.4, "static_permittivity": 4.5, "mean_longitudinal_optical_phonon_meV": 124}, "masses_of_one_band_and_valley_in_HSE06": {"electron": {"density_of_states": 0.49, "harmonic_mean": 0.49}, "hole": {"density_of_states": 4.2, "harmonic_mean": 3.0}}}, "notes_on_the_results": {"notes_with_values_in_HSE06_unless_they_name_another_method": ["In C_O–Ge_Si(+3), Ge has left its site.", "The search for starts, in HSE06 or r²SCAN, met a state well under its own lowest C_O–Ge_Si(+3), at this charge or another, in which the host had rearranged further or another defect had formed. That state wasn't taken as a start.", "In HSE06, DD-r²SCAN, HISS and r²SCAN the charge correction of C_O–Ge_Si(+3) is large or fits poorly, so the level is less sure.", "In HSE06, DD-r²SCAN, HISS and r²SCAN an atom moves by over 0.6 Å, so one straight vibration describes the change only roughly.", "In r²SCAN the level lies outside the gap, so one of the two charges would give up its carrier to a band.", "A level that involves a strongly relaxed state can depend on the cell. "]}, "run_times": ["HSE06 relaxation and search for lower electronic states in our DFT code, 3 runs (144 atoms): 20 to 36 s each on one H100.", "HSE06 in our DFT code: both charges' relaxations, the points of both curves, and the searches for lower electronic states (144 atoms): 203 s on one H100.", "HSE06 relaxation of the perfect supercell, and band edges in the primitive cell, in our DFT code (144 atoms): 15 s on one H200.", "HSE06 electron–phonon couplings with the band edges in our DFT code (144 atoms): 81 s on one H100.", "DD-r²SCAN in our DFT code: both charges' relaxations, the points of both curves, and the searches for lower electronic states (144 atoms): 294 s on one H100.", "DD-r²SCAN relaxation of the perfect supercell, and band edges in the primitive cell, in our DFT code (144 atoms): 14 s on one H200.", "HISS in our DFT code: both charges' relaxations, the points of both curves, and the searches for lower electronic states (144 atoms): 242 s on one H100.", "HISS relaxation of the perfect supercell, and band edges in the primitive cell, in our DFT code (144 atoms): 24 s on one H200.", "r²SCAN in our DFT code: both charges' relaxations, the points of both curves, and the searches for lower electronic states (144 atoms): 784 s on 32 vCPUs (AMD EPYC 9755).", "r²SCAN relaxation of the perfect supercell, and band edges in the primitive cell, in our DFT code (144 atoms): 10 s on 32 vCPUs (AMD EPYC)."]}